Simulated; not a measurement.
{"formula": "Ag5Au12Al2", "space_group": "Immm", "property": "relaxed structure and formation energy", "method": {"name": "r²SCAN", "program": "dft", "known_error": "On alloys and other crystals with few anions or none in our tests, it missed measured formation enthalpies by 0.05 eV per atom and volumes by 1.5% on average. Its competing phases and elements may have used any of our builds. Put on one zero, their energies agreed within 0.13 meV per atom in nine of ten, but about one magnetic run in fifty ended in another state."}, "notes": ["A learned potential took the relaxation's first steps, and DFT finished it. No distortion of lower symmetry was looked for, except any that an order of spins or orbitals brings, so the crystal may be unstable against one.", "The values with spin–orbit coupling rest on a further run, with no atom moved. All the others leave it out.", "The hull is built from a list of measured and predicted phases of these elements, in the same method. Most of those were relaxed by a learned potential and then loosely by DFT, which in a few left the potential's cell as it was.", "In our tests the cohesive energies of 22 transition metals missed by 0.4 eV per atom on average, and a compound carries its elements' errors in proportion.", "The states at the Fermi level are averaged over about 0.1 eV.", "A label such as Ag1 counts that element's sites, in the structure's order.", "The formation energy is relative to fcc Ag, fcc Au and fcc Al.", "Our list of phases has no other structure of this formula, so none was compared."], "values": {"formation_energy_eV_per_atom": -0.135, "energy_above_hull_meV_per_atom": 16, "cohesive_energy_eV_per_atom": 3.43, "band_gap_eV": 0.0, "states_at_fermi_level_per_eV_per_atom": 0.27, "unenhanced_sommerfeld_coefficient_mJ_per_K2_per_mol_of_atoms": 0.64, "density_g_per_cm3": 14.81, "volume_Å3_per_atom": 17.45, "magnetic_order": "none", "formation_energy_with_spin_orbit_eV_per_atom": -0.136, "band_gap_with_spin_orbit_eV": 0.0, "states_at_fermi_level_with_spin_orbit_per_eV_per_atom": 0.28, "dimensions_of_bonding": 3, "is_polar": false, "nearest_neighbours_Å": {"Au–Al": 2.63, "Ag–Au": 2.76, "Au–Au": 2.86}, "neighbours": {"Ag1": "8 Au (4 at 2.76 and 4 at 2.79 Å) and 4 Al at 2.96 Å [distorted cuboctahedron]", "Ag2 and Ag3": "10 Au at 2.83 to 3.05 Å and 2 Ag at 2.88 Å [cuboctahedron]", "Au1": "2 Al at 2.63 Å, 7 Au (4 at 2.86, 2 at 2.96 and 1 at 3.11 Å) and 2 Ag at 3.05 Å", "Au2": "2 Al at 2.73 Å, 4 Ag (2 at 2.76 and 2 at 2.83 Å) and 6 Au (2 at 2.87 and 4 at 3.10 Å) [cuboctahedron]", "Au3": "6 Au at 2.87 to 2.96 Å and 6 Ag (2 at 2.88, 2 at 2.94 and 2 at 3.01 Å) [cuboctahedron]", "Au4": "2 Al at 2.68 Å, 3 Ag (1 at 2.79, 1 at 2.86 and 1 at 3.03 Å) and 7 Au at 2.86 to 3.28 Å", "Al": "8 Au (2 at 2.63, 4 at 2.68 and 2 at 2.73 Å) and 2 Ag at 2.96 Å"}, "lowest_mixture_of_other_formulas": [{"formula": "AgAu", "space_group": "P4/mmm", "share_of_atoms": 0.526, "formation_energy_eV_per_atom": -0.079, "structure_is_by_analogy": true}, {"formula": "Au4Al", "space_group": "P2_13", "share_of_atoms": 0.329, "formation_energy_eV_per_atom": -0.212, "structure_is_from": "the Materials Project"}, {"formula": "Au8Al3", "space_group": "R-3c", "share_of_atoms": 0.145, "formation_energy_eV_per_atom": -0.274, "structure_is_from": "the Materials Project"}], "energy_above_that_mixture_meV_per_atom": 16}, "structure": {"cell": {"a": 4.218, "b": 8.388, "c": 18.737}, "sites": [["Ag", "2a", 0, 0, 0], ["Ag", "4i", 0, 0, 0.1953], ["Ag", "4j", 0.5, 0, 0.2998], ["Au", "4i", 0, 0, 0.4171], ["Au", "4j", 0.5, 0, 0.095], ["Au", "8l", 0, 0.2444, 0.303], ["Au", "8l", 0, 0.2696, 0.0875], ["Al", "4h", 0, 0.253, 0.5]], "relaxed_in": "r²SCAN", "before_relaxation": {"source": "a calculated one from the Alexandria database", "space_group": "Immm", "cell": {"a": 4.233, "b": 8.409, "c": 19.213}, "sites": [["Ag", "2a", 0, 0, 0], ["Ag", "4i", 0, 0, 0.1957], ["Ag", "4j", 0.5, 0, 0.3005], ["Au", "4i", 0, 0, 0.4174], ["Au", "4j", 0.5, 0, 0.0949], ["Au", "8l", 0, 0.2455, 0.3031], ["Au", "8l", 0, 0.2671, 0.0883], ["Al", "4h", 0, 0.2524, 0.5]]}}, "notes_on_the_results": {"notes": ["The relaxed crystal is itself among the listed phases, one from Alexandria.", "No lower state came from starting with parallel spins."]}, "run_times": {"relaxation_and_ground_state": ["The learned potential PET-MAD, first guess at the structure, which DFT may not use (19 atoms): 9 s on 4 vCPUs (Intel Xeon).", "r²SCAN single point, 5 runs (19 atoms): from 17 s (135 k-points, light settings) to 1.7 min (288 k-points) on 4 vCPUs, summing to 4.3 min.", "r²SCAN relaxation (19 atoms, 135 k-points, 11 steps): 5 s on one H100 GPU.", "r²SCAN relaxation (19 atoms, 288 k-points, 6 steps): 1.9 min on 4 vCPUs (Intel Xeon 6975P-C).", "r²SCAN single point with band energies (19 atoms, 160 k-points, bands at 123 k-points): 35 s on 16 vCPUs (Intel Xeon).", "r²SCAN single point with density of states (19 atoms, 80 k-points, 640-point k-mesh for the density of states): 45 s on 4 vCPUs (AMD EPYC 9R45).", "r²SCAN+SOC single point with density of states (19 atoms, 80 k-points, 640-point k-mesh for the density of states): 6 s on one H100 GPU.", "Together these used 38 vCPU-minutes and 12 s of an H100."]}}